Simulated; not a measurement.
{"formula": "LiY2OsO6", "space_group": "P2_1/c", "property": "Bader charges", "method": {"name": "r²SCAN, with Bader's analysis of the density", "program": "our DFT code", "known_error": "In our tests on over 100 crystals, our DFT code's and VASP's mean charges of an element differed by 0.01 e in the median, and by about 0.3 e at most, in perchlorates, where our DFT code's match a calculation with all the electrons."}, "notes": ["A Bader charge is not an oxidation state: in a salt it's usually smaller, and in an alloy it also counts how the atoms share the space.", "Our own script averages the atoms' charges, and gives any maximum of the density on a bond between two like atoms of a non-metal or metalloid to those atoms.", "The values leave out spin–orbit coupling.", "The remaining notes are on the crystal's structure and ground state.", "A non-collinear magnetic order, of which none was calculated, may be lower.", "With spin–orbit coupling a gap in r²SCAN is usually too narrow, so it needn't be nearer the real one than the gap without.", "The magnetic orders were compared without spin–orbit coupling, which is strong on Os, and can change which is lowest.", "r²SCAN can choose the wrong magnetic order, or give one to a crystal that really has none."], "caution": "The crystal's structure or ground state is in some doubt; see the notes after the results.", "structure": {"cell": {"a": 5.278, "b": 5.688, "c": 9.164, "beta": 124.12}, "sites": [["Li", "2a", 0, 0, 0], ["Y", "4e", 0.2256, 0.0774, 0.7475], ["Os", "2d", 0.5, 0, 0.5], ["O", "4e", 0.1404, 0.1817, 0.4448], ["O", "4e", 0.2623, 0.706, 0.4359], ["O", "4e", 0.3761, 0.0455, 0.2563]], "relaxed_in": "r²SCAN", "starting_structure": "a calculated one from the Open Quantum Materials Database"}, "values": {"mean_charges_e": {"Li": 0.9, "Y": 2.25, "Os": 2.25, "O": -1.28}, "mean_basin_volumes_Å3": {"Li": 2.9, "Y": 12.1, "Os": 10.5, "O": 12.7}}, "ground_state": {"method": "r²SCAN", "program": "our DFT code", "energy_above_hull_meV_per_atom": 0, "magnetic_order": "antiferromagnetic"}, "notes_on_the_results": {"notes": ["The remaining notes are on the crystal's structure and ground state.", "The ground state's band edges weren't searched for again with spin–orbit coupling, so its gap with that may be too wide.", "Without a U, the gap in r²SCAN of a compound with moments on an open d shell can be several times too narrow."]}, "run_times": {"this_property": ["Our DFT code, r²SCAN single point with Bader charges (40 atoms, 96 k-points, spin-polarised): 83 s on 16 vCPUs (Intel Xeon)."]}}